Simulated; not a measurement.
{"formula": "MgHfIn2", "space_group": "P4/mmm", "property": "relaxed structure and formation energy", "method": {"name": "r²SCAN", "program": "dft", "known_error": "On alloys and other crystals with few anions or none in our tests, it missed measured formation enthalpies by 0.05 eV per atom and volumes by 1.5% on average. Its competing phases and elements may have used one too. Put on one zero, their energies agreed within 0.13 meV per atom in nine of ten, but about one magnetic run in fifty ended in another state."}, "notes": ["A learned potential took the relaxation's first steps, and DFT finished it. No distortion of lower symmetry was looked for, except any that an order of spins or orbitals brings, so the crystal may be unstable against one.", "The values with spin–orbit coupling rest on a further run, with no atom moved. All the others leave it out.", "The hull is built from a list of measured and predicted phases of these elements, in the same method. Most of those were relaxed by a learned potential and then loosely by DFT, which in a few left the potential's cell as it was.", "In our tests the cohesive energies of 22 transition metals missed by 0.4 eV per atom on average, and a compound carries its elements' errors in proportion.", "The states at the Fermi level are averaged over about 0.1 eV.", "The formation energy is relative to hcp Mg, hcp Hf and tetragonal In.", "Our list of phases has no other structure of this formula, so none was compared."], "values": {"formation_energy_eV_per_atom": -0.219, "energy_above_hull_meV_per_atom": 6, "cohesive_energy_eV_per_atom": 3.44, "band_gap_eV": 0.0, "states_at_fermi_level_per_eV_per_atom": 0.32, "unenhanced_sommerfeld_coefficient_mJ_per_K2_per_mol_of_atoms": 0.75, "density_g_per_cm3": 8.49, "volume_Å3_per_atom": 21.13, "magnetic_order": "none", "formation_energy_with_spin_orbit_eV_per_atom": -0.223, "band_gap_with_spin_orbit_eV": 0.0, "states_at_fermi_level_with_spin_orbit_per_eV_per_atom": 0.32, "dimensions_of_bonding": 3, "is_polar": false, "nearest_neighbours_Å": {"Hf–In": 3.09, "Mg–In": 3.09}, "neighbours": {"Mg": "8 In at 3.09 Å and 4 Hf at 3.14 Å [cuboctahedron]", "Hf": "8 In at 3.09 Å and 4 Mg at 3.14 Å [cuboctahedron]", "In": "4 Mg at 3.09 Å, 4 Hf at 3.09 Å and 4 In at 3.14 Å [cuboctahedron]"}, "lowest_mixture_of_other_formulas": [{"formula": "MgHf2In3", "space_group": "Cmmm", "share_of_atoms": 0.6, "formation_energy_eV_per_atom": -0.254, "structure_is_by_analogy": true}, {"formula": "Mg2In", "space_group": "P-62m", "share_of_atoms": 0.225, "formation_energy_eV_per_atom": -0.13, "structure_is_from": "the Materials Project"}, {"formula": "Hf2In5", "space_group": "P4/mbm", "share_of_atoms": 0.175, "formation_energy_eV_per_atom": -0.251, "structure_is_from": "the Materials Project"}], "energy_above_that_mixture_meV_per_atom": 6}, "structure": {"cell": {"a": 4.438, "c": 4.291}, "sites": [["Mg", "1a", 0, 0, 0], ["Hf", "1c", 0.5, 0.5, 0], ["In", "2e", 0, 0.5, 0.5]], "relaxed_in": "r²SCAN", "before_relaxation": {"source": "a calculated one from the Alexandria database", "space_group": "P4/mmm", "cell": {"a": 4.488, "c": 4.281}, "sites": [["Mg", "1a", 0, 0, 0], ["Hf", "1c", 0.5, 0.5, 0], ["In", "2e", 0, 0.5, 0.5]]}}, "notes_on_the_results": {"notes": ["The relaxed crystal is itself among the listed phases, one from Alexandria.", "No lower state came from starting with parallel or opposed spins."]}, "run_times": {"relaxation_and_ground_state": ["The learned potential PET-MAD, first guess at the structure, which DFT may not use (4 atoms): 13 s on 4 vCPUs (AMD EPYC).", "r²SCAN single point, 11 runs: from 6 s (4 atoms, 360 k-points, light settings) to 16 s (8 atoms, 180 k-points, spin-polarised, light settings) on 4 vCPUs (AMD EPYC), summing to 1.7 min.", "r²SCAN relaxation (4 atoms, 432 k-points, 5 steps): 13 s on 4 vCPUs (AMD EPYC).", "r²SCAN relaxation (4 atoms, 2,420 k-points, 4 steps): 10 s on 16 vCPUs (AMD EPYC).", "r²SCAN single point with band energies (4 atoms, 500 k-points, bands at 249 k-points): 15 s on 4 vCPUs (AMD EPYC).", "r²SCAN single point with density of states (4 atoms, 2,000 k-points): 15 s on 4 vCPUs (AMD EPYC).", "r²SCAN+SOC single point with density of states (4 atoms, 2,000 k-points): 17 s on 16 vCPUs (AMD EPYC).", "Together these used 18 vCPU-minutes."]}}